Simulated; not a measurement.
{"formula": "Sc2AlF9", "space_group": "P-3m1", "property": "band gap", "method": {"name": "HSE06, without phonons or spin–orbit coupling, but for the values that name the coupling", "program": "dft"}, "structure": {"cell": {"a": 5.486, "c": 6.748}, "sites": [["Sc", "2d", "1/3", "2/3", 0.3188], ["Al", "1a", 0, 0, 0], ["F", "3f", 0.5, 0, 0.5], ["F", "6i", 0.1561, 0.8439, 0.1531]], "relaxed_in": "r²SCAN", "starting_structure": "a calculated one, made by putting other elements into a structure from the Materials Project or the Crystallography Open Database and relaxing it with the learned potential PET-OMat"}, "values": {"band_gap_eV": 8.98, "gap_type": "indirect", "valence_top_at": "A", "conduction_bottom_at": "Γ", "least_direct_gap_eV": 9.03, "least_direct_gap_at": "A", "band_gap_with_spin_orbit_eV": 8.96}, "ground_state": {"method": "r²SCAN", "program": "dft", "energy_above_hull_meV_per_atom": 6, "band_gap_eV": 7.14, "magnetic_order": "none"}, "notes_on_the_results": {"notes": ["The gap with spin–orbit coupling is HSE06's, less the 0.02 eV that the coupling takes from the gap in r²SCAN on this structure."], "on_the_method": {"known_error": "In our tests on 19 halides to which it gave over 6 eV, HSE06 was 2 eV narrower than the measured gap on average."}}, "run_times": {"this_property": ["HSE06 single point with band energies (12 atoms, 36 k-points, bands at 3 k-points): 17 s on 16 vCPUs (AMD EPYC).", "r²SCAN+SOC single point with band energies (12 atoms, 72 k-points, with a search for the band edges over many further k-points): 7 s on 16 vCPUs (AMD EPYC).", "Together these used 6.4 vCPU-minutes.", "Of these, the runs added for a study of the band edges with spin–orbit coupling (methods run: r²SCAN+SOC) used 1.9 vCPU-minutes.", "A calculation may also rest on runs that weren't added for it."]}}